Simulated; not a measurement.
{"property": "capture of carriers at a defect's level", "host": "4H-SiC", "formula": "SiC", "space_group": "P6_3mc", "defect": "an interstitial N", "symbol": "N_i", "level": "(0/-1)", "method": "Every value is calculated by DFT, and not measured, in our plane-wave PAW DFT code. Each is under its method's name: the screened hybrid HSE06; DD-r²SCAN, which is r²SCAN with a share of 1/ε∞ = 0.151 of unscreened exact exchange; the middle-range hybrid HISS; or plain r²SCAN, whose gap is too narrow. The cell has 160 sites, on r²SCAN's lattice, with a shifted 2×2×2 k-mesh and smooth cutoffs centred on 480 eV (HSE06 and HISS) and 510 eV (DD-r²SCAN and r²SCAN). Each charge's start came from a search of many sites, shapes and spins in r²SCAN and HSE06, on an earlier build. HSE06 relaxed those starts. To find two states that a downhill path joins, one charge's structure is then given the other charge and relaxed. Each method relaxed both states at those spins, and followed each along the line through the minima, with closed shells kept unpolarised. Lower electronic states were searched for at both minima's structures, and not at the other points. The points take a looser SCF tolerance than the default, which moved a test's energy by under 0.2 meV. Where the carrier leaves its orbital on the defect, the difference of the two curves is extended as a straight line. Levels have Kumagai and Oba's correction (Phys. Rev. B 89, 195205), and count from that method's own band edges. The ions beyond the cell are added, as a second vibration that a point charge displaces, to the relaxation energies, Huang–Rhys factors, light, barriers and cross-sections. Cross-sections follow Alkauskas, Yan and Van de Walle (Phys. Rev. B 90, 075202), on each method's anharmonic curves. All take HSE06's electron–phonon coupling with the bands within 26 meV of the edge, uncorrected for the cell's charge, and a point charge's Sommerfeld factor at HSE06's harmonic mean mass. That analysis is by our own code. There is no spin–orbit coupling, dispersion term, vibrational entropy or narrowing of the gap by vibrations.", "lab_check": {"result": "This kind missed most of the marks that were set before it was compared with measurements. Only its levels passed. The figures are HSE06's, mostly for Si, Ge and GaN, and no gate oxide or silicon nitride was checked.", "levels": "Passed in HSE06 and DD-r²SCAN, and missed in the other two. 55 of 57 were found, and missed by 0.13 eV on average (10% of the gap), and by up to 0.67. DD-r²SCAN's missed by 0.13, HISS's by 0.18 and r²SCAN's by 0.28. Differences within a host missed by 0.14 eV, which is 90% of their mean size, though those over 0.2 eV had the right sign in 93% of pairs. The only three in oxides (Ga₂O₃ and ZnO) were all about 0.4 eV too shallow (34 to 71% of their depth). HSE06's gaps of GaN and AlN are 8% too narrow, and the other hybrids' 5 to 16% too wide. Oxides' gaps may be further off.", "relaxation_energies": "Missed. 20 were too large by 0.17 eV on average (53% of the measured mean), as an offset and not a factor, and the other hybrids' were larger still. In GaN about 0.07 eV of that comes from how the measured ones are defined. Changes within a host were good to 28%, and those over 0.1 eV had the right sign in 96% of pairs. Ten phonon energies were 37% too low, largely as they leave out the ions beyond the cell.", "light": "Missed. All 16 energies were too low, by 0.45 eV on average (17%; DD-r²SCAN's missed by 12% and HISS's by 11%) and by up to 1.3 in ZnO, though changes over 0.2 eV within a host all had the right sign. Ten widths in GaN were within 11% on average, but their order was unreliable.", "cross_sections": "Missed badly. 30 of 44 got a value. The 16 that release under three times their relaxation energy were off by a median factor of 10, and by up to 10⁵. The other 14 were off by a median factor of about 6,000, and by up to 10¹⁰ or more, nearly all too low, as were all 7 at attractive centres.", "barriers": "Missed. The cross-sections' own had a value for only 11, which missed by 0.02 eV on average, or as much as their size. Of the 16 classical barriers on the curves, 8 were under 0.1 eV, and the rest were 0.12 to 2.3 eV. So a high barrier or a small cross-section here doesn't show that the real capture is slow."}, "known_error": "A random sample, of 69 levels of 25 defects, was repeated in HSE06 in a cell about twice as large, at one k-point. In gaps over 2 eV the levels moved by 0.3% of the gap on average, the relaxation energies by 1.5% of their mean and the barriers by 5% of theirs. In narrower gaps those were 1.3%, 7% and 27%, the last mostly in a few cases. Cross-sections typically moved under twofold, but at worst by over 10⁵ (in Ge). By the later, fuller set of those repeats, about one in nine distances between the minima, and one in seven Huang–Rhys factors, moved by 10% or more. Searching 26 crossings in all coordinates changed their barriers by about 20% of their mean, and lowered 5 by over 0.1 eV. In a small cell, VASP's HSE06 repeated 172 sums of the two relaxation energies to 0.3% of their mean in the wider gaps, and to 0.5% in the narrower. In one more it ended in another electronic state, and was 55% higher. A barrier that rests on an extended curve is rough. Searching 61 defects again, with three times the random moves, found a lower state at 7 of their 183 stable charges (4%).", "definitions": "Q is the mass-weighted distance along the straight line from the higher charge's minimum (x = 0) to the lower's (x = 1). A charge's relaxation energy is its energy at the other's structure above its own minimum. Its phonon energy is from the cell's curvature along Q about that minimum, and its Huang–Rhys factor counts the phonons in its relaxation. A barrier on the curves is the least classical energy at which the two states meet, with the carrier at its band's edge. Tunnelling or a crossing off the line can make a real activation energy far lower, and a repulsive centre's field adds to it. Marcus's is (released − λ)²/4λ, for the mean relaxation energy λ, where the two are within twofold. A capture is inverted if it releases more than the final charge's relaxation energy. Light's energies are vertical ones, between the level and that band's edge. They're given where they lie in the gap and both charges keep the carrier on the defect, and don't show that it glows. A width is at half height, for a Gaussian. It takes one vibration along the line for all those in the cell, and so is narrower than they would give wherever soft and stiff ones both take part. A cross-section is for direct capture by many phonons alone, into one final structure, and is the coefficient over √(3kT/m), with the density-of-states mass. It leaves out capture through excited or hydrogen-like states, other vibrations, Auger capture and light, so a real one can be far larger. The carrier is taken to be in its band, though many oxides trap holes by themselves. A host's atom between the sites, with an empty site beside it, has sometimes just swung aside by about 1 Å, with its bonds whole. A small v is a vacancy.", "notes_with_values_in_HSE06_unless_they_name_another_method": ["Some of these results are doubtful; see the notes after them."], "band_gap_eV": {"HSE06": 3.14, "DD-r²SCAN": 3.5, "HISS": 3.68, "r²SCAN": 2.61}, "level_above_valence_band_eV": {"HSE06": 1.8, "DD-r²SCAN": 2.04, "HISS": 2.26, "r²SCAN": 1.46}, "distance_between_the_minima_u½Å": {"HSE06": 4.53, "DD-r²SCAN": 4.49, "HISS": 4.72, "r²SCAN": 4.14}, "longest_move_of_an_atom_Å": {"HSE06": 0.59, "DD-r²SCAN": 0.58, "HISS": 0.64, "r²SCAN": 0.51}, "part_of_each_relaxation_energy_from_ions_beyond_the_cell_eV": 0.09, "states": [{"charge": 0, "net_spin_μB": 1, "structure_in_HSE06": "One N lies 0.80 Å from a 4-fold site of C, with 1 C at 1.38 Å and 2 Si at 1.71 Å. Of the host's other atoms, these have drawn apart: Si–C from 1.89 to 2.50 Å and Si–C from 1.89 to 2.50 Å.", "relaxation_energy_eV": {"HSE06": 1.09, "DD-r²SCAN": 1.2, "HISS": 1.37, "r²SCAN": 1.03}, "phonon_energy_meV": {"HSE06": 45, "DD-r²SCAN": 44, "HISS": 49, "r²SCAN": 39}, "Huang_Rhys_factor": {"HSE06": 23.0, "DD-r²SCAN": 26.0, "HISS": 27.0, "r²SCAN": 25.0}}, {"charge": -1, "net_spin_μB": 0, "structure_in_HSE06": "One N lies between the sites, with 1 C at 1.42 Å and 3 Si at 1.63 to 2.18 Å. Of the host's other atoms, these have drawn apart: Si–C from 1.89 to 2.75 Å.", "relaxation_energy_eV": {"HSE06": 1.42, "DD-r²SCAN": 1.43, "HISS": 1.47, "r²SCAN": 1.35}, "phonon_energy_meV": {"HSE06": 60, "DD-r²SCAN": 59, "HISS": 62, "r²SCAN": 57}, "Huang_Rhys_factor": {"HSE06": 23.0, "DD-r²SCAN": 23.0, "HISS": 23.0, "r²SCAN": 23.0}}], "electron_capture": {"reaction": "N_i(0) + e⁻ → N_i(-1)", "centre": "neutral", "energy_released_eV": {"HSE06": 1.34, "DD-r²SCAN": 1.46, "HISS": 1.42, "r²SCAN": 1.14}, "barrier_rests_on_an_extended_curve_in": "HSE06 and DD-r²SCAN", "barrier_on_the_curves_eV": {"HSE06": "0.1 to 0.2, by where the extension begins", "DD-r²SCAN": "0.0 to 0.2, by where the extension begins", "HISS": 0.01, "r²SCAN": 0.09}, "Marcus's_barrier_eV": {"HSE06": 0.0, "DD-r²SCAN": 0.0, "HISS": 0.0, "r²SCAN": 0.0}, "absorbed_light_that_frees_the_carrier_eV": {"HSE06": 2.42, "DD-r²SCAN": 2.66, "HISS": 2.79, "r²SCAN": 2.17}, "direct_multiphonon_cross_section_at_300_K_cm²": {"HISS": 2e-14, "r²SCAN": 1.1e-14}, "in_HSE06": {"coupling_eV_per_u½Å": 0.056, "coupling_taken_at": "N_i(-1)", "Sommerfeld_factor_at_300_K": 1.0}}, "hole_capture": {"reaction": "N_i(-1) + h⁺ → N_i(0)", "centre": "attractive", "energy_released_eV": {"HSE06": 1.8, "DD-r²SCAN": 2.04, "HISS": 2.26, "r²SCAN": 1.46}, "Marcus's_barrier_eV": {"HSE06": 0.06, "DD-r²SCAN": 0.1, "HISS": 0.13, "r²SCAN": 0.02}, "emitted_light_eV": {"HSE06": 0.72, "DD-r²SCAN": 0.84, "HISS": 0.9, "r²SCAN": 0.43}, "its_width_at_0_K_eV": {"HSE06": 0.35, "DD-r²SCAN": 0.35, "HISS": 0.37, "r²SCAN": 0.34}, "absorbed_light_that_frees_the_carrier_eV": {"DD-r²SCAN": 3.47}, "doubts_on_the_cross_section": "In HSE06, DD-r²SCAN, HISS and r²SCAN the curves cross close to the minimum at which the coupling was taken, where a coupling that is linear in the move vanishes, so the cross-section may be off tenfold or more, mostly by being too small. An attractive centre often captures much faster through its hydrogen-like states.", "direct_multiphonon_cross_section_at_300_K_cm²": {"HSE06": 1.5e-17, "DD-r²SCAN": 2.9e-18, "HISS": 1.8e-18, "r²SCAN": 3.6e-16}, "its_range_among_the_hybrids_in_decades": 0.9, "in_HSE06": {"coupling_eV_per_u½Å": 0.034, "coupling_taken_at": "N_i(-1)", "Sommerfeld_factor_at_300_K": 13.0, "coefficient_at_300_K_cm³_per_s": 1.4e-10, "cross_section_cm²": {"150 K": 2.2e-17, "450 K": 1.7e-17}, "its_activation_energy_near_300_K_eV": 0.0}}, "agreement_between_methods": {"the_level_lies": {"in the gap's upper half": "HSE06, DD-r²SCAN, HISS and r²SCAN"}, "the_lower_barrier_on_the_curves_is": {"the electron's": "HISS and r²SCAN"}, "the_electron's_capture_is": {"not inverted": "HSE06, HISS and r²SCAN", "inverted": "DD-r²SCAN"}, "the_hole's_capture_is": {"inverted": "HSE06, DD-r²SCAN, HISS and r²SCAN"}, "range_of_λ_among_the_hybrids_as_percent_of_its_mean": 12}, "atoms_in_HSE06": {"orbital_that_takes_the_carrier": "By Löwdin's projections at x = 0.4 and one k-point, which can make like atoms differ, it has 49% on C1 (mostly p), 13% on N1 (mostly p) and 5% on C2 (mostly p), and 4% on the half of the atoms that is furthest from the defect.", "bonds_and_near_distances_that_change_most_Å_from_0_to_-1": ["Si1–C1 2.503 → 1.838", "Si3–N1 2.543 → 1.907", "Si1–N1 1.711 → 2.180", "C3–Si3 1.935 → 2.159", "Si4–C2 1.920 → 1.836", "Si2–N1 1.711 → 1.630"], "columns": "atom | place at x = 0, in Å from the defect's middle | move to x = 1, in Å | moments at x = 0 and 1, in μB | Bader charges likewise", "nearest_atoms": ["N1 | 0.00 0.00 0.00 | -0.02 0.48 0.35 | 0.10 0.00 | -2.03 -1.93", "C1 | 0.89 0.52 -0.92 | -0.03 -0.45 0.23 | 0.51 0.00 | -1.11 -1.79", "Si1 | 0.36 -1.66 0.20 | 0.21 0.06 -0.17 | 0.03 0.00 | 2.95 2.89", "Si2 | -1.25 1.15 0.20 | -0.14 0.19 0.04 | 0.03 0.00 | 2.95 2.94", "Si3 | 0.45 0.26 2.49 | -0.07 0.06 -0.28 | 0.00 0.00 | 2.83 2.85", "C2 | 1.97 -2.34 -0.56 | 0.12 -0.14 -0.03 | 0.01 0.00 | -2.83 -2.89", "C3 | 0.47 0.27 4.42 | -0.01 0.01 -0.05 | 0.00 0.00 | -2.83 -2.76", "Si4 | 2.01 -4.16 0.05 | 0.03 -0.04 0.00 | 0.00 0.00 | 2.83 2.87"]}, "curves_in_HSE06": {"columns": "x | Q in u½Å | the cell's energy in eV above its own minimum, of N_i(0) | of N_i(-1). Brackets mark a point that the curve leaves out, as one charge's electrons are changing their state there or before it, and a dash one that wasn't obtained.", "points": ["-0.61 | -2.76 | 2.586 | (3.521)", "-0.45 | -2.05 | 1.401 | (2.478)", "-0.31 | -1.39 | 0.612 | (1.813)", "-0.20 | -0.92 | 0.253 | (1.529)", "0.00 | 0.00 | 0.000 | (1.336)", "0.20 | 0.91 | 0.163 | (1.345)", "0.40 | 1.81 | 0.443 | 1.206", "0.60 | 2.72 | 0.615 | 0.796", "0.80 | 3.63 | 0.712 | 0.272", "1.00 | 4.53 | 0.997 | 0.000", "1.15 | 5.23 | 1.598 | 0.244", "1.24 | 5.61 | 2.122 | 0.621", "1.34 | 6.09 | (2.929) | 1.427", "1.45 | 6.56 | – | 2.632"]}, "host_crystal": {"primitive_cell_Å": ["3.0779 0.0000 0.0000", "-1.5390 2.6655 0.0000", "0.0000 0.0000 10.0772"], "supercell_matrix": [[0, 4, 0], [2, -1, -1], [-5, -2, 0]], "nearest_image_Å": 12.3, "means_over_directions_in_r²SCAN": {"optical_permittivity": 6.64, "static_permittivity": 10.0, "mean_longitudinal_optical_phonon_meV": 121}, "masses_of_one_band_and_valley_in_HSE06": {"electron": {"density_of_states": 0.35, "harmonic_mean": 0.34}, "hole": {"density_of_states": 1.6, "harmonic_mean": 0.68}}}, "notes_on_the_results": {"notes_with_values_in_HSE06_unless_they_name_another_method": ["This N_i(0) lies 0.24 eV above the lowest that was found at that charge, and so is metastable. The level between the two charges' lowest states is at 2.05 eV from the valence band's edge.", "In HSE06 and DD-r²SCAN the carrier moves to other atoms on the way to the valence band, and the curves follow it. Its first orbital might give a lower barrier.", "In HSE06 and DD-r²SCAN the carrier changes its orbital on the defect between the minima. The curves keep to one orbital, so barriers beyond that change are less sure.", "In HISS an atom moves by over 0.6 Å, so one straight vibration describes the change only roughly."]}, "run_times": ["HSE06 relaxation and search for lower electronic states in our DFT code, 4 runs (161 atoms): 23 to 41 s each on one H200.", "HSE06 in our DFT code: both charges' relaxations, the points of both curves, and the searches for lower electronic states (161 atoms): 219 s on one H200.", "HSE06 relaxation of the perfect supercell, and band edges in the primitive cell, in our DFT code (160 atoms): 14 s on one H200.", "HSE06 electron–phonon couplings with the band edges in our DFT code (161 atoms): 122 s on one H200.", "DD-r²SCAN in our DFT code: both charges' relaxations, the points of both curves, and the searches for lower electronic states (161 atoms): 265 s on one H200.", "DD-r²SCAN relaxation of the perfect supercell, and band edges in the primitive cell, in our DFT code (160 atoms): 15 s on one H200.", "HISS in our DFT code: both charges' relaxations, the points of both curves, and the searches for lower electronic states (161 atoms): 342 s on one H200.", "HISS relaxation of the perfect supercell, and band edges in the primitive cell, in our DFT code (160 atoms): 38 s on one H200.", "r²SCAN in our DFT code: both charges' relaxations, the points of both curves, and the searches for lower electronic states (161 atoms): 879 s on 32 vCPUs (AMD EPYC).", "r²SCAN relaxation of the perfect supercell, and band edges in the primitive cell, in our DFT code (160 atoms): 17 s on 32 vCPUs (AMD EPYC)."]}